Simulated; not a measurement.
{"film": "amorphous In₂O₃", "defect": "one added H", "method": "Plane-wave PAW DFT in VASP 6.6.1, with the potentials In_d, Ga_d_GW, Zn, O and H, at 450 eV, in a periodic amorphous cell of about 72 metal atoms, made self-consistent at the one k-point (¼, ¼, ¼). Each run begins with a rough one in PBEsol, which in a charged cell gives a BRMIX warning, as it starts from neutral atoms. Every run is a single point at a structure that r²SCAN relaxed in our DFT code, in a cell that a learned potential had quenched. A defect's structure is a minimum from a search about one site. It needn't be the lowest there, nor its charge the stable one. The cell has one defect for about 100 O, and a uniform background cancels any charge. Its O are matched to the perfect film's by the least movement, which also names any vacant site, and a distance from the defect is from the nearest of that site and its H. r²SCAN and LAK are meta-GGAs, and HSE06 is a screened hybrid. A quadrupole coupling, as NMR sees it, is C_Q = eQV_zz/h, where V_zz is the largest principal value in size of the electric field gradient at the nucleus, with the atoms at rest and no spin. η is that tensor's asymmetry, from 0 to 1, and near 1 the sign of C_Q means little. Q is 2.85783 for ²H, −25.58 for ¹⁷O, 772 for ¹¹⁵In, 107 for ⁷¹Ga and 122 for ⁶⁷Zn, in mb (Pyykkö, Mol. Phys. 116, 1328, 2018), the last good to 8%. The cores are frozen, so their polarisation is left out. The atoms described are any H, any hydroxyl's O, the nearest metal to any H on metal and, where electrons are trapped, the nearby metal or pair of metals whose spheres gain most s electrons in r²SCAN. Beside an H, those must also match the metals that hold the electrons in our DFT code. If that leaves no O or no metal, the most changed one is added, which is that within 4 Å whose 1s level the defect moves most, up or down. In, Ga and Zn count as bonded to O within 2.65, 2.35 and 2.5 Å, and to H within 2.45, 2.2 and 2.25, and H to O within 1.3.", "film's_making": "The film is modelled by 7 cubic, periodic and stoichiometric cells of 180 atoms, with no surface and no hydrogen of their own. A learned potential cooled each from a melt, at 30 K/ps from 1,900 to 700 K, at no pressure. Most compositions were cooled more slowly, but those like this one then tend to crystallise. 5 more of this film's cells were dropped for beginning to crystallise. r²SCAN relaxed the cells to zero pressure, though a cube keeps a shear stress of about 1 GPa, and aged them: it put a vacancy (neutral, and +2) or a proton at each O, or a hydride beside each metal atom, relaxed, undid that and relaxed again, and kept any form that was over 0.04 eV lower with no O–O or metal–metal bond. A wider search can still find lower ones. A sputtered or ALD film isn't made so, and its structure may differ.", "known_errors": "Against PySCF's r²SCAN with all electrons in 11 small molecules, the gradients at In, Ga and Zn were on average 10 to 12% too small with the usual potentials, and 2 to 4% with semicore ones, which free the next s and p shells. With either they were about 4% too small at O, and 3% too large at H. In four cells of amorphous InGaZnO₄, semicore potentials raised In's by 10%, Ga's by 9% and Zn's by 4%. No value here is corrected for that. In five defects' cells with the usual potentials, a cutoff of 600 eV or four k-points moved an element's in r²SCAN by under 1% on average. No larger cell was tried, and no second code has repeated a film.", "lab_check": "Against seven measured couplings of Zn, Ga and O in crystalline oxides and hydroxides, r²SCAN's median miss was 20%, which misses our bar of 15%, LAK's 20% and HSE06's 18%. r²SCAN's were 20 to 26% too small at three Ga, 43% at the one Zn, and up to 17% too large at three O. With semicore potentials, which we tried afterwards, its median miss was 18%. We found none at In or H, or in a film.", "series": "Quadrupole couplings: added H atoms in amorphous In₂O₃", "cell": {"name": "cell 6, site 78", "atoms_with_no_defect": "In72 O108", "side_Å": 13.45, "film's_density_g/cm³": 6.77}, "charge": "+1", "hydrogen_is": "a hydroxyl", "atoms_within_4_Å_of_the_defect_or_described_below,_by_their_numbers_in_this_cell,_xyz_in_Å": "H 180: 0.00 0.00 0.00; O 123: -0.32 0.82 0.47; O 86: 0.43 -1.64 -0.36; In 33: 0.71 0.69 2.35; In 58: -1.59 -1.91 0.66; O 109: -1.48 -0.11 -2.15; In 54: -2.25 1.17 -0.62; O 88: 1.38 1.18 -1.89; In 37: 2.14 -0.69 -1.43; O 78: -0.32 -1.41 2.27; In 35: 0.67 2.67 -0.40; O 97: -3.08 -0.48 0.61; In 41: 1.57 -2.41 1.40; O 108: 2.01 2.23 1.27; In 15: -0.28 -2.56 -2.24; O 161: 2.41 -0.60 2.36; O 134: -1.17 3.06 -1.19; In 0: 0.05 0.54 -3.58; O 74: 1.16 -1.36 -3.21; O 145: 3.18 -1.86 -0.03; O 113: -2.14 -2.81 -1.23; O 174: -2.98 2.26 1.08", "nuclei": [{"nucleus": "²H of atom 180", "is": "a hydroxyl's H", "neighbours_(and_how_many_O_each_metal_has)": "nearest O at 0.992 and 1.74 Å; its O has In at 2.15 Å (6 O), In at 2.25 Å (6 O), In at 2.27 Å (6 O)", "C_Q_MHz": {"r²SCAN": 0.211, "LAK": 0.209, "HSE06": 0.212}, "η": {"r²SCAN": 0.04, "LAK": 0.04, "HSE06": 0.04}}, {"nucleus": "¹⁷O of atom 123", "is": "a hydroxyl's O", "neighbours_(and_how_many_O_each_metal_has)": "In at 2.15 Å (6 O), In at 2.25 Å (6 O), In at 2.27 Å (6 O); H at 0.992 Å", "from_the_defect_Å": 0.99, "in_the_perfect_film": "In at 2.05 Å (6 O), In at 2.13 Å (6 O), In at 2.14 Å (6 O)", "moved_from_there_Å": 0.1, "in_the_perfect_film_in_r²SCAN": {"C_Q_MHz": 4.12, "η": 0.88}, "C_Q_MHz": {"r²SCAN": -4.8, "LAK": -5.18, "HSE06": -4.74}, "η": {"r²SCAN": 0.83, "LAK": 0.72, "HSE06": 0.88}}, {"nucleus": "¹¹⁵In of atom 33", "is": "the most changed metal within 4 Å", "neighbours": "O at 2.09, 2.13, 2.15, 2.28, 2.31 and 2.35 Å; nearest metal In at 3.16 Å", "from_the_defect_Å": 2.55, "in_the_perfect_film": "O at 2.05, 2.14, 2.15, 2.31, 2.33 and 2.36 Å; nearest metal In at 3.20 Å", "moved_from_there_Å": 0.07, "in_the_perfect_film_in_r²SCAN": {"C_Q_MHz": 211, "η": 0.38}, "C_Q_MHz": {"r²SCAN": -183, "LAK": -183, "HSE06": -194}, "η": {"r²SCAN": 0.82, "LAK": 0.8, "HSE06": 0.81}}], "other_atoms_within_4_Å": {"columns": "the atom (and its neighbours), its distance from the defect in Å, C_Q in MHz in the perfect film in r²SCAN, the same here in r²SCAN, LAK and HSE06, and η here in r²SCAN", "rows": ["O 86 (In4) 1.74 3.47 2.44 2.24 2.66 0.54", "In 58 (5 O) 2.57 191 -134 -133 -141 0.80", "O 109 (In3) 2.61 3.85 3.82 3.54 4.07 0.15", "In 54 (6 O) 2.61 133 157 156 165 0.38", "O 88 (In4) 2.62 -3.17 -2.99 -2.88 -3.09 0.41", "In 37 (5 O) 2.66 -222 221 217 233 0.93", "O 78 (In4) 2.70 1.70 1.80 1.60 1.94 0.46", "In 35 (6 O) 2.78 182 -242 -241 -257 0.55", "O 97 (In4) 3.18 -1.64 1.35 1.20 1.47 0.89", "In 41 (6 O) 3.20 169 193 192 203 0.20", "O 108 (In4) 3.26 1.94 2.21 2.11 2.28 0.08", "In 15 (5 O) 3.41 92 92 91 96 0.56", "O 161 (In4) 3.42 1.28 1.27 1.17 1.36 0.59", "O 134 (In4) 3.48 2.82 3.18 2.98 3.39 0.59", "In 0 (6 O) 3.62 146 170 168 178 0.52", "O 74 (In4) 3.67 -1.83 -1.86 -1.68 -2.00 0.78", "O 145 (In4) 3.69 -0.98 -0.80 -0.78 -0.79 0.67", "O 113 (In4) 3.74 -0.97 1.50 1.35 1.68 0.45", "O 174 (In4) 3.89 2.17 2.04 1.87 2.17 0.83"]}, "run_times": ["r²SCAN ground state, with core levels and field gradients, in VASP, 2 runs (180 to 181 atoms): 550 to 690 s each on 16 vCPUs (AMD EPYC, Intel Xeon).", "LAK ground state, with core levels and field gradients, in VASP (181 atoms): 1,009 s on 16 vCPUs (AMD EPYC).", "HSE06 ground state, with core levels and field gradients, in VASP (181 atoms): 3,165 s on 16 vCPUs (Intel Xeon)."]}